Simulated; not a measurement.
{"material": "amorphous SiO₂/largely crystalline HfO₂ with an oxide layer of 50% Eu and 50% Zr", "family": "dipole layers between amorphous silica and largely crystalline hafnia", "design": {"dopant": "Zr", "codopant": "Eu", "share": 50}, "added_cations_1e14_per_cm2": {"Eu": 3.63, "Zr": 3.63}, "method": "Learned potentials made this structure. NEP89 quenched the two films, and PET-MAD relaxed them, and then, with every mass set to 25 u, melted the middle of the stack at 5000 K, held it at 3200 K for 4.5 ps, cooled it to 1400 K in 9 ps and then to 100 K, and relaxed it. r²SCAN in VASP at 420 eV (PAW, Γ point, dipole correction) then relaxed it for up to 12 steps, towards 0.12 eV/Å. Atoms tagged 0 stayed where the potentials put them, and those tagged 2 moved as one body. A threshold shift is the vacuum step of a blank, which is the same stack with a layer of HfO₂, less this stack's. The learned potential is poor for open 4f shells, so it melted Y in place of Eu, and only the DFT relaxation tells the two apart. There Eu is trivalent, with its 4f electrons held in the core, so their levels are left out of the gap. Our DFT code has no PAW file of Eu, Gd or Yb with 4f in the core, so VASP calculated these cells. The undoped ones are our DFT code's.", "check_against_measurements": "This method missed its check: for six elements, differences between mean shifts were 0.32 V off, where 0.25 was allowed and predicting no change gives 0.44. That supports a large change's direction, and not its size. The other quantities are unchecked. No measured shift was compared for Eu. No measured shift was compared for Zr.", "limits": "There is no silicon channel, gate metal or fixed charge, and the layer was put at the interface by hand. The potentials have no explicit long-range electrostatics. PET-MAD's energies favour large dipoles more than r²SCAN's do, so it probably exaggerates differences between layers. The slab's free faces can set its gap. The melt's height is fixed by an assumed volume for each oxide, which the added thickness mostly repeats.", "note": "This is one small glass. Its step scatters from glass to glass by 0.6 to 1.2 V, depending on the layer, so only the mean of many is a prediction. A state's shares are of its weight inside VASP's PAW spheres, and another division would give other shares.", "zero_of_the_shifts": "The blank only adds HfO₂ to HfO₂, which should shift nothing, yet its vacuum step lies 0.26 ± 0.05 V from that of the stack with no layer, for an unknown cause. So the zero of these shifts is unsure by about that much, and those from the blank were mostly more negative than the measured ones.", "threshold_shift_of_all_cells_V": {"mean": -0.274, "standard_error": 0.07, "cells": 127, "mean_from_the_stack_with_no_layer": -0.013}, "r2SCAN": {"vacuum_step_hafnia_less_silica_eV": -1.014, "slab_gap_eV": 4.271, "highest_filled_state_shares": {"O": 0.94, "Si": 0.0, "Hf": 0.04, "Eu": 0.01, "Zr": 0.0}, "lowest_empty_state_shares": {"O": 0.11, "Si": 0.01, "Hf": 0.31, "Eu": 0.03, "Zr": 0.55}, "threshold_shift_V": -0.351, "largest_force_left_eV_per_angstrom": 0.099, "dopants": {"Eu": {"effective_coordination_number": 5.91, "oxygen_bond_angstrom": 2.332, "share_of_its_oxygens_on_Si": 0.59, "share_of_its_oxygens_on_Hf": 0.55}, "Zr": {"effective_coordination_number": 4.99, "oxygen_bond_angstrom": 2.066, "share_of_its_oxygens_on_Si": 0.57, "share_of_its_oxygens_on_Hf": 0.52}}, "Si_O_Si_bridges": 37, "oxygens_on_one_Si": 24, "O_O_bonds": 0}, "structure_from_the_learned_potentials": {"cell_angstrom": [10.5, 10.5, 29.0], "elements": "O O O O O Si Si O Si Si Si Si O O O O O O Si O O O Si O Si Si O Si Si O O O O O O Si O O O O Si O O O O Si Si Si O O O Si Si Si O O O O O O O Si O O O Si O O Si Si O O Hf O O O Hf Hf O O O O Hf O O Hf O O Hf O Hf O O O Hf O O O O O Hf Hf O O O O O O O Hf O O O O O O O Hf Hf Hf Hf O O O O O Hf O O Hf Hf O O Hf Hf O O Hf Hf O Hf Hf O O O Eu O Zr Eu O O O O O O O O O O Zr O Eu Zr Eu Zr O", "tags": "0001110111010010110000111011001110100011000101001010110000100111100011111221121121211121112222111222211222222112111211222111222222121121121112211111111111111111111111", "positions_angstrom": [[0.65, 7.372, 8.579], [7.923, 1.244, 8.808], [8.606, 9.774, 5.795], [4.751, 0.165, 15.249], [5.524, 0.75, 9.86], [10.199, 8.436, 9.295], [7.054, 9.508, 6.237], [9.048, 7.612, 10.054], [7.908, 2.841, 9.149], [7.536, 7.058, 9.989], [3.577, 5.791, 7.17], [5.94, 1.195, 16.166], [9.646, 9.429, 8.102], [1.666, 3.479, 5.243], [0.521, 9.109, 10.513], [0.365, 2.667, 7.341], [2.15, 5.251, 11.025], [1.626, 3.12, 9.788], [6.63, 6.561, 6.973], [2.725, 1.775, 6.864], [2.504, 6.864, 6.571], [7.392, 6.573, 8.417], [1.888, 1.478, 10.127], [0.135, 8.973, 16.843], [4.857, 2.147, 10.473], [6.426, 0.661, 8.545], [6.476, 3.111, 9.902], [2.153, 5.059, 12.663], [10.016, 9.482, 6.534], [9.395, 3.806, 5.47], [8.876, 3.318, 10.337], [7.281, 5.737, 10.86], [3.688, 2.601, 17.528], [0.58, 0.2, 6.351], [5.45, 2.43, 11.989], [1.262, 1.297, 7.354], [8.175, 3.65, 7.783], [7.003, 2.709, 5.544], [4.154, 3.585, 9.94], [8.472, 9.934, 12.074], [0.353, 3.848, 6.194], [1.536, 0.612, 8.783], [5.041, 6.431, 7.261], [6.1, 9.576, 13.159], [3.737, 4.37, 6.424], [7.312, 3.868, 17.094], [5.783, 1.675, 5.853], [3.136, 2.977, 5.859], [8.605, 3.822, 12.983], [4.432, 2.27, 5.126], [5.836, 2.29, 14.947], [7.929, 3.869, 6.196], [2.765, 4.369, 9.805], [7.228, 8.872, 12.242], [6.676, 9.743, 7.81], [6.801, 7.912, 6.068], [5.627, 1.62, 7.487], [6.175, 0.134, 5.411], [3.863, 8.484, 13.862], [0.434, 5.36, 6.811], [0.163, 8.031, 6.118], [5.132, 9.292, 14.455], [7.802, 7.585, 13.097], [6.723, 8.268, 10.791], [2.777, 6.303, 13.419], [0.928, 6.899, 7.024], [2.892, 5.455, 8.601], [7.207, 5.324, 6.086], [8.969, 7.594, 14.242], [0.951, 1.338, 14.627], [3.357, 1.355, 10.719], [8.195, 3.894, 18.516], [9.796, 4.231, 14.61], [1.538, 0.297, 21.861], [10.283, 8.403, 23.871], [4.972, 7.283, 18.194], [8.614, 0.385, 19.72], [3.286, 1.714, 22.345], [0.237, 2.471, 13.717], [5.075, 0.571, 17.575], [6.787, 0.344, 23.816], [2.793, 3.586, 12.845], [10.284, 6.962, 22.348], [6.628, 5.284, 16.737], [8.632, 3.497, 16.147], [8.65, 5.45, 19.702], [5.034, 8.077, 22.058], [1.299, 1.63, 18.019], [10.15, 2.868, 17.752], [7.242, 0.293, 15.95], [5.035, 9.55, 23.446], [8.546, 5.549, 21.862], [3.285, 0.345, 23.818], [8.532, 8.075, 22.06], [4.586, 3.126, 13.731], [3.317, 1.616, 20.165], [5.435, 3.958, 19.406], [6.781, 8.403, 23.874], [5.035, 2.828, 22.054], [6.786, 5.593, 23.817], [5.035, 4.3, 23.445], [1.545, 5.648, 19.75], [2.806, 9.232, 16.238], [10.288, 5.594, 23.821], [3.285, 5.595, 23.819], [3.286, 8.405, 23.872], [8.546, 0.297, 21.862], [1.537, 5.547, 21.862], [10.287, 0.343, 23.819], [10.124, 8.147, 18.533], [0.129, 4.315, 19.16], [8.536, 2.826, 22.059], [3.048, 5.005, 18.547], [8.265, 9.287, 18.308], [8.456, 8.465, 15.507], [1.534, 8.075, 22.061], [10.244, 6.714, 20.26], [1.526, 0.571, 19.747], [3.284, 6.965, 22.347], [6.783, 6.964, 22.348], [1.536, 9.55, 23.447], [2.662, 9.816, 18.65], [6.867, 6.431, 20.108], [10.42, 9.662, 19.796], [5.04, 0.301, 21.861], [10.287, 3.153, 23.869], [8.536, 9.549, 23.447], [6.784, 3.154, 23.87], [1.538, 2.826, 22.057], [1.538, 4.299, 23.446], [9.043, 10.249, 16.486], [3.288, 3.153, 23.871], [3.258, 6.785, 20.286], [3.109, 7.907, 17.718], [6.784, 1.716, 22.346], [1.382, 7.111, 18.378], [5.665, 4.746, 13.198], [8.539, 4.299, 23.446], [5.096, 2.067, 19.121], [6.828, 1.366, 20.093], [4.956, 5.806, 19.667], [10.287, 1.712, 22.345], [5.036, 5.55, 21.86], [8.948, 1.253, 17.955], [5.748, 8.114, 15.444], [0.023, 3.304, 11.653], [2.911, 6.622, 16.141], [2.742, 4.147, 16.736], [1.868, 8.114, 14.633], [8.809, 6.632, 18.12], [10.329, 1.128, 15.787], [6.405, 2.515, 17.298], [0.58, 4.968, 13.071], [0.711, 3.955, 16.27], [10.315, 8.237, 13.524], [0.71, 1.203, 11.233], [3.987, 4.351, 15.257], [9.288, 6.12, 14.805], [1.142, 10.439, 13.787], [3.068, 0.63, 16.928], [2.372, 1.763, 15.299], [6.983, 7.496, 17.161], [7.023, 4.054, 11.776], [4.656, 6.332, 14.588], [10.425, 9.918, 12.172], [10.211, 1.647, 20.219]]}, "structure_after_r2SCAN": {"cell_angstrom": [10.5, 10.5, 29.0], "elements": "O O O O O Si Si O Si Si Si Si O O O O O O Si O O O Si O Si Si O Si Si O O O O O O Si O O O O Si O O O O Si Si Si O O O Si Si Si O O O O O O O Si O O O Si O O Si Si O O Hf O O O Hf Hf O O O O Hf O O Hf O O Hf O Hf O O O Hf O O O O O Hf Hf O O O O O O O Hf O O O O O O O Hf Hf Hf Hf O O O O O Hf O O Hf Hf O O Hf Hf O O Hf Hf O Hf Hf O O O Eu O Zr Eu O O O O O O O O O O Zr O Eu Zr Eu Zr O", "tags": "0001110111010010110000111011001110100011000101001010110000100111100011111221121121211121112222111222211222222112111211222111222222121121121112211111111111111111111111", "positions_angstrom": [[0.65, 7.372, 8.579], [7.923, 1.244, 8.808], [8.606, 9.774, 5.795], [4.984, 0.439, 15.145], [5.545, 0.776, 9.874], [10.211, 8.446, 9.297], [7.054, 9.508, 6.237], [9.075, 7.597, 10.058], [7.909, 2.844, 9.157], [7.552, 7.072, 9.983], [3.577, 5.791, 7.17], [6.157, 1.447, 16.127], [9.646, 9.429, 8.102], [1.666, 3.479, 5.243], [0.549, 9.156, 10.48], [0.365, 2.667, 7.341], [2.024, 5.265, 10.988], [1.689, 3.137, 9.695], [6.63, 6.561, 6.973], [2.725, 1.775, 6.864], [2.504, 6.864, 6.571], [7.392, 6.573, 8.417], [1.919, 1.514, 10.099], [0.334, 9.129, 16.701], [4.905, 2.193, 10.507], [6.426, 0.661, 8.545], [6.474, 3.115, 9.921], [2.197, 5.258, 12.647], [10.016, 9.482, 6.534], [9.395, 3.806, 5.47], [8.872, 3.328, 10.342], [7.282, 5.766, 10.871], [3.913, 2.902, 17.423], [0.58, 0.2, 6.351], [5.459, 2.438, 12.05], [1.262, 1.297, 7.354], [8.175, 3.65, 7.783], [7.003, 2.709, 5.544], [4.187, 3.675, 10.057], [8.522, 10.044, 11.921], [0.353, 3.848, 6.194], [1.536, 0.612, 8.783], [5.041, 6.431, 7.261], [6.18, 9.76, 13.04], [3.737, 4.37, 6.424], [7.562, 4.053, 17.175], [5.783, 1.675, 5.853], [3.136, 2.977, 5.859], [8.684, 3.972, 12.997], [4.432, 2.27, 5.126], [5.961, 2.627, 15.013], [7.929, 3.869, 6.196], [2.782, 4.397, 9.816], [7.278, 8.999, 12.145], [6.676, 9.743, 7.81], [6.801, 7.912, 6.068], [5.627, 1.62, 7.487], [6.175, 0.134, 5.411], [3.944, 8.762, 13.795], [0.434, 5.36, 6.811], [0.163, 8.031, 6.118], [5.246, 9.527, 14.375], [7.832, 7.736, 13.053], [6.752, 8.324, 10.731], [2.862, 6.552, 13.27], [0.928, 6.899, 7.024], [2.892, 5.455, 8.601], [7.207, 5.324, 6.086], [9.03, 7.763, 14.173], [1.134, 1.52, 14.522], [3.385, 1.406, 10.7], [8.493, 4.089, 18.567], [9.887, 4.412, 14.589], [1.823, 0.562, 21.784], [10.568, 8.667, 23.794], [5.213, 7.552, 18.163], [8.887, 0.628, 19.651], [3.571, 1.978, 22.268], [0.345, 2.661, 13.689], [5.265, 0.817, 17.502], [7.072, 0.608, 23.739], [2.858, 3.796, 12.832], [10.569, 7.227, 22.271], [6.845, 5.46, 16.868], [8.847, 3.686, 16.186], [8.936, 5.716, 19.645], [5.319, 8.341, 21.981], [1.57, 1.864, 17.959], [10.42, 3.108, 17.747], [7.493, 0.596, 15.879], [5.32, 9.814, 23.369], [8.831, 5.813, 21.785], [3.57, 0.609, 23.741], [8.817, 8.339, 21.983], [4.574, 3.194, 13.77], [3.576, 1.866, 20.098], [5.676, 4.186, 19.377], [7.066, 8.667, 23.797], [5.32, 3.092, 21.977], [7.071, 5.857, 23.74], [5.32, 4.564, 23.368], [1.827, 5.94, 19.702], [3.051, 9.504, 16.202], [10.573, 5.858, 23.744], [3.57, 5.859, 23.742], [3.571, 8.669, 23.795], [8.831, 0.561, 21.785], [1.822, 5.811, 21.785], [10.572, 0.607, 23.742], [10.398, 8.385, 18.452], [0.45, 4.596, 19.084], [8.82, 3.09, 21.982], [3.343, 5.291, 18.539], [8.543, 9.527, 18.246], [8.606, 8.735, 15.399], [1.819, 8.34, 21.984], [10.521, 6.986, 20.196], [1.795, 0.814, 19.687], [3.568, 7.229, 22.27], [7.068, 7.228, 22.271], [1.82, 9.814, 23.37], [2.909, 10.068, 18.599], [7.15, 6.679, 20.02], [10.692, 9.924, 19.693], [5.325, 0.565, 21.784], [10.572, 3.417, 23.792], [8.82, 9.813, 23.37], [7.068, 3.418, 23.794], [1.823, 3.09, 21.981], [1.822, 4.563, 23.37], [9.258, 10.478, 16.43], [3.572, 3.418, 23.794], [3.543, 7.052, 20.236], [3.382, 8.196, 17.668], [7.069, 1.98, 22.269], [1.671, 7.41, 18.342], [5.689, 4.787, 13.129], [8.824, 4.563, 23.369], [5.359, 2.306, 19.074], [7.102, 1.616, 20.034], [5.224, 6.048, 19.603], [10.572, 1.976, 22.268], [5.321, 5.814, 21.783], [9.237, 1.472, 17.898], [5.868, 8.35, 15.359], [0.115, 3.511, 11.595], [3.121, 6.845, 16.132], [2.928, 4.498, 16.719], [1.942, 8.363, 14.648], [9.115, 6.861, 18.058], [10.619, 1.292, 15.77], [6.669, 2.695, 17.346], [0.651, 5.197, 13.144], [0.915, 4.17, 16.232], [10.37, 8.364, 13.426], [0.739, 1.309, 11.206], [4.053, 4.583, 15.148], [9.262, 6.285, 14.784], [1.222, 10.599, 13.701], [3.269, 0.93, 16.855], [2.627, 1.916, 15.076], [7.213, 7.714, 17.099], [7.058, 4.074, 11.808], [4.802, 6.547, 14.389], [10.472, 10.032, 12.108], [10.483, 1.903, 20.145]]}, "run_times": ["melt and quench of 2 cells with the learned potential PET-MAD, 64 runs (166 atoms): 3,130 to 5,239 s each on 4 vCPUs (AMD EPYC, Intel Xeon).", "r²SCAN relaxation in VASP, 128 runs (166 atoms): 823 to 12,157 s each on 16 vCPUs (AMD EPYC, Intel Xeon).", "HSE06 single point in VASP, 4 runs (166 atoms): 1,653 to 2,322 s each on 16 vCPUs (AMD EPYC, Intel Xeon)."]}